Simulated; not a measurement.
{"formula": "CaCuP2", "space_group": "Cmcm", "property": "optical response and colour of a metal", "method": {"name": "r²SCAN", "program": "dft", "known_error": "In our tests on 21 metals, its reflectance near 633 nm missed the measured one by 4 percentage points in the median, but by 19 to 28 in copper, TiN and AuAl₂, and in an earlier test by 38 in VN."}, "notes": ["The spectrum is that of independent particles, without local fields or spin–orbit coupling. The free electrons' damping isn't calculated, but taken as 0.1 eV. The transitions between bands are smeared by 0.1 eV, and their lifetimes, which would smooth peaks and dips, are left out.", "r²SCAN puts the filled d bands of Cu too high, so any transitions from them begin too low, in a true metal by some tenths of an eV.", "The lowest plasmon is taken as the first energy at which ε₁ rises through zero with an ε₂ under 2, or under 5 if that zero is sharp. The strongest peak of energy loss can lie far higher. Over 8 eV ε₁ often grazes zero, so the plasmon can be many eV wide, and another zero could have counted. Its energy hasn't been tested against measurement."], "structure": {"cell": {"a": 4.119, "b": 15.545, "c": 4.339}, "sites": [["Ca", "4c", 0, 0.1045, 0.25], ["Cu", "4c", 0, 0.322, 0.25], ["P", "4c", 0, 0.4704, 0.25], ["P", "4c", 0, 0.7471, 0.25]], "relaxed_in": "r²SCAN", "starting_structure": "a calculated one from the Alexandria database"}, "values": {"unscreened_plasma_energy_of_free_electrons_eV": 6.19, "least_unscreened_plasma_energy_over_polarisations_eV": 1.48, "polarisation_of_plasmon_and_onset": "along c", "lowest_plasmon_eV": 16.09, "interband_onset_eV": null, "reflectance_percent": {"450 nm": 37, "550 nm": 44, "633 nm": 52, "650 nm": 54}, "permittivity_at_633_nm": {"ε1": -0.82, "ε2": 6.6}, "dip_in_reflectance": {"wavelength_nm": 460, "reflectance_percent": 37}, "interband_ε2": {"0.5 eV": 23, "0.75 eV": 11, "1 eV": 7.7, "1.25 eV": 5.6, "1.5 eV": 5.0, "2 eV": 6.1, "3 eV": 8.7, "5 eV": 9.4}, "plasmonic_quality_−ε1/ε2_at_633_nm": 0.12, "colour_CIELAB": {"L*": 73, "a*": 5, "b*": 8, "C*": 10}, "sunlight_absorbed_by_an_opaque_piece_percent": 43, "daylight_through_a_10_nm_film_percent": 44, "width_of_hyperbolic_range_eV": 1.47, "absorption_of_a_small_sphere_in_water_um2_per_um3": {"400 to 700 nm": 20, "700 to 1350 nm": 4.7}, "mean_interband_ε2_from_800_to_2500_nm": 8.9}, "ground_state": {"method": "r²SCAN", "program": "dft", "energy_above_hull_meV_per_atom": 121, "magnetic_order": "none"}, "notes_on_the_results": {"notes": ["A reflectance is a flat surface's at normal incidence, and the colour is that of its mirror reflection in daylight. They and ε are means over polarisations. The film is free-standing, and the sunlight is AM1.5G. The sphere is far smaller than the wavelength, and a value for a range is a mean over photon energy. The dip is the lowest clear local minimum from 390 to 750 nm, and its place is only rough.", "The crystal is so anisotropic that the film is calculated from the whole tensor of ε, and not from its mean. The film's value is the daylight that passes through flat grains which are much wider than the wavelength, averaged over all their orientations, for unpolarised light that falls face on. A single crystal 10 nm thick would pass 39 to 53%, depending on its orientation. A film whose grains are far smaller than its thickness would pass 43%, by Bruggeman's effective medium. We haven't tested either model of the grains against a measured film, and grains of a size between them can give a value outside both.", "The free electrons' plasma energy is 6.19 eV (5.8 along a, 1.5 along b and 8.9 along c). The plasmon is given for light polarised along c, where the crystal conducts best. With the transitions between bands, the lowest plasmon lies at 16.09 eV, where that polarisation's ε₁ rises through zero and ε₂, with the free electrons' part, is 0.42.", "Up to 8 eV, the mean ε₂ of the transitions between bands has a local peak of 11 at 3.5 eV. For light polarised along c, the ε₂ of the transitions between bands is already over 1 at 0.3 eV, the lowest energy that is looked at, so no onset is given. A clear window, in which it stays under 1 just above the plasmon, is looked for only where the plasmon lies under 5 eV.", "At 633 nm, by axis, ε is −2.7 + 4.5i along a, 13 + 5.9i along b and −13 + 9.4i along c. Depending on the polarisation, it reflects 47% along a, 35% along b and 75% along c, a contrast of 40 points.", "The absorption of a small sphere of it in water has no strong, clear peak between 0.5 and 5 eV, but rises to 54 μm² per μm³ by 5 eV. The sphere's plasmon needs ε₁ near −3.5 and a small ε₂.", "From 0.76 eV to 2.23 eV the crystal is hyperbolic: ε₁ is negative for one polarisation and positive for another, and in both larger in size than ε₂. The loss matters least at 1.36 eV, where ε is −14 + 8.7i along a, 11 + 3.3i along b and −37 + 7.9i along c. Its lower end is set by the positive ε₁, and just beyond it ε is 6.4 + 6.5i along b. Its upper end is set by the negative ε₁, and just beyond it ε is −8.6 + 8.6i along c."]}, "run_times": {"this_property": ["r²SCAN single point with independent-particle optics (8 atoms, 450 k-points, 225-point k-mesh for the optics, 93 bands, k·p interpolation between the k-points): 90 s on 4 vCPUs (AMD EPYC)."]}}